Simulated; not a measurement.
{"formula": "SrBi2SnO6", "space_group": "R3", "property": "refractive index and optical absorption", "method": {"name": "r²SCAN by independent particles, moved to HSE06's gap, without excitons, local fields, phonons or spin–orbit coupling", "program": "our DFT code", "known_error": "In our tests on 54 crystals with direct gaps over 1.2 eV, it missed the refractive index measured below the gap by 3% on average, while Abbe numbers were about a quarter too high, and absorption near the edge was often only half the measured."}, "notes": ["If p, d or f levels of Bi form a band edge, spin–orbit coupling mixes them, which can brighten a weak or forbidden transition, though not one that parity forbids.", "The onsets share the error of HSE06's gap. In our tests on 56 compounds of Tl, Pb or Bi, HSE06 without spin–orbit coupling missed the measured gap by 0.5 eV on average, and was usually too wide.", "Coordinates of k are in the reciprocal axes of the conventional cell.", "The remaining notes are on the crystal's structure and ground state.", "With spin–orbit coupling a gap in r²SCAN is usually too narrow, so it needn't be nearer the real one than the gap without."], "caution": "Some of these results are doubtful; see the notes after them.", "values": {"refractive_index_at_long_wavelengths": 2.21, "electronic_permittivity": 4.88, "refractive_index_at_589_nm": 2.3, "refractive_index_at_589_nm_by_polarisation": {"across c": 2.32, "along c": 2.26}, "birefringence_at_long_wavelengths": 0.048, "birefringence_at_589_nm": 0.06, "abbe_number": 18, "onset_of_direct_absorption_at_1_per_μm_eV": 4.14, "onset_above_band_gap_eV": 0.05, "onset_of_direct_absorption_at_10_per_μm_eV": 4.18, "direct_absorption_at_589_nm_per_μm": 0, "efficiency_of_an_ideal_solar_cell_0.5_μm_thick_by_direct_absorption_percent": 0.0}, "structure": {"cell": {"a": 6.002, "c": 15.032}, "sites": [["Sr", "3a", 0, 0, 0], ["Bi", "3a", 0, 0, 0.2215], ["Bi", "3a", 0, 0, 0.7227], ["Sn", "3a", 0, 0, 0.5153], ["O", "9b", 0.0041, 0.4045, 0.7881], ["O", "9b", 0.0768, 0.6665, 0.281]], "relaxed_in": "r²SCAN", "starting_structure": "a calculated one from the Alexandria database"}, "ground_state": {"method": "r²SCAN", "program": "our DFT code", "energy_above_hull_meV_per_atom": 87, "magnetic_order": "none"}, "repeats": [{"of": "an absorption spectrum", "report": ["Optical spectrum by independent particles, in VASP with r²SCAN, on the structure that r²SCAN relaxed in our DFT code, without excitons, local fields, phonons or spin–orbit coupling. It takes from our DFT code what the highest bands add to ε₁. VASP's own direct gap at our DFT code's k-point is 3.45 eV, against 3.45 in our DFT code. VASP's spectrum is moved to the first run's gaps in HSE06, which weren't repeated here.", "It gives: photon energy at which absorption reaches 1 per μm, 4.14 eV; height of the onset of absorption above the band gap, 0.05 eV; absorption coefficient at 589 nm, 0.00 per μm; spread of the onset of absorption between polarisations, 0.04 eV; refractive index at 589 nm, 2.30; birefringence at 589 nm, 0.060; electronic permittivity by independent particles, 4.90; Abbe number, 18.4; long-wave birefringence by independent particles, 0.048; limiting solar efficiency of a film 500 nm thick, 0.0%.", "Its Kane energy, 0.95 eV, doesn't describe the edge, since other k-points absorb strongly just above the gap."]}], "notes_on_the_results": {"notes": ["Every transition is moved up by 0.69 eV, which makes the least direct gap 4.14 eV, as in HSE06. The band gap in HSE06 is 4.09 eV, and without phonons nothing is absorbed between the two.", "The transition across r²SCAN's least direct gap, at a point near k = (0.09, 0.44, 0.99), is weak: its Kane energy 2|p|²/m is 0.95 eV, as a mean over polarisations (1.4 across c and 0.12 along c). The first transition at that point whose mean Kane energy is 1 eV or more lies 0.45 eV higher. But absorption is strong just above that gap, so the transition across the least direct gap doesn't describe the edge.", "The polarisations' onsets lie close together: their spread, from where one reaches 1 per μm to where all do, is 0.02 eV.", "Up to 11 eV, the mean ε₂, smoothed, has peaks of 7.0 at 5.9 eV, 3.2 at 9.2 eV and 3.5 at 10.3 eV.", "Spin–orbit coupling, which is left out, narrows the least direct gap by 0.63 eV, and may move the onsets by as much.", "The remaining notes are on the crystal's structure and ground state.", "Without spin–orbit coupling, a wide gap in r²SCAN of an oxide of Bi is typically within about 10% of the measured edge of absorption."]}, "run_times": {"this_property": ["Our DFT code, HSE06 single point with band energies (10 atoms, 3×3×3 k-mesh, bands at 5 k-points): 18 s on 16 vCPUs (AMD EPYC).", "Our DFT code, r²SCAN single point with independent-particle optics, 2 runs (10 atoms, 5×5×5 k-mesh): 16 s (1 k-point for the optics, 22 empty bands) and 4.9 min (38 empty bands) on 4 vCPUs (AMD EPYC).", "Together these used 25 vCPU-minutes."]}}